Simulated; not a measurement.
{"series": "Responses to fields and strains: HfO2 with n La on cation sites, n Gd on cation sites and n anion vacancies, in a cell of 32 formula units, stress-free", "what_changes": "the number n", "about": "These values are gathered from the members' own records, and the series may have further members that aren't given here. A pair of members is compared in the methods that have both. The methods disagree on it if two put it in opposite orders, each by more than any stated margin, and it's otherwise too close to tell if one is within that margin. Signs are counted likewise. A percentage is null where the mean size is within the margin. Agreement between methods doesn't show that they're right.", "quantities": [{"quantity": "the polar phase's mean static permittivity", "methods_and_checks": ["DFT, for one domain at 0 K, from structures that the learned potential PET-MAD proposed. Each functional has its own relaxations. Against measurements, the static permittivity of stress-free cells in r²SCAN+rVV10 had errors of −31 to +145% (8 values) in HfO2 and its alloys and −11 to +27% (6 values) in ZrO2 and its alloys."], "members": [{"member": "n = 0 (Hf32O64)", "r²SCAN+rVV10": 20.9, "r²SCAN": 21.6, "PBEsol": 22.3, "LDA": 21.1, "HSE06": 20.8}, {"member": "n = 1 (Hf30LaGdO63)", "r²SCAN+rVV10": 21.5, "r²SCAN": 22.2, "PBEsol": 22.8, "LDA": 21.6, "HSE06": 21.5}, {"member": "n = 2 (Hf28La2Gd2O62)", "note": "In HSE06 the polar cell lies 25% of the way from the pure phase to the tetragonal phase, so its piezoelectric constants can be far from an undistorted one's.", "r²SCAN+rVV10": 23.3, "r²SCAN": 23.6, "PBEsol": 24.8, "LDA": 24.4, "HSE06": 23.1}], "agreement": {"margin": 0.2, "all methods": {"on_each_member's_sign": {"agree": 3, "disagree": 0}, "on_each_pair's_order": {"agree": 3, "disagree": 0}}, "r²SCAN against r²SCAN+rVV10": {"on_each_member's_sign": {"agree": 3, "disagree": 0}, "on_each_pair's_order": {"agree": 3, "disagree": 0}, "mean_difference": 0.567, "mean_absolute_difference_as_percent_of_the_mean_size": 2.6, "mean_absolute_difference_in_changes_between_members_as_percent_of_their_mean_size": 16.7}, "PBEsol against r²SCAN+rVV10": {"on_each_member's_sign": {"agree": 3, "disagree": 0}, "on_each_pair's_order": {"agree": 3, "disagree": 0}, "mean_difference": 1.4, "mean_absolute_difference_as_percent_of_the_mean_size": 6.4, "mean_absolute_difference_in_changes_between_members_as_percent_of_their_mean_size": 8.3}, "LDA against r²SCAN+rVV10": {"on_each_member's_sign": {"agree": 3, "disagree": 0}, "on_each_pair's_order": {"agree": 3, "disagree": 0}, "mean_difference": 0.467, "mean_absolute_difference_as_percent_of_the_mean_size": 2.1, "mean_absolute_difference_in_changes_between_members_as_percent_of_their_mean_size": 41.7}, "HSE06 against r²SCAN+rVV10": {"on_each_member's_sign": {"agree": 3, "disagree": 0}, "on_each_pair's_order": {"agree": 3, "disagree": 0}, "mean_difference": -0.1, "mean_absolute_difference_as_percent_of_the_mean_size": 0.5, "mean_absolute_difference_in_changes_between_members_as_percent_of_their_mean_size": 8.3}}}, {"quantity": "the polar phase's e33, in C/m²", "methods_and_checks": ["DFT, for one domain at 0 K, from structures that the learned potential PET-MAD proposed. Each functional has its own relaxations. Signs are for an axis along the polarisation, as counted from the fluorite structure. This quantity wasn't checked against measurements in HfO2 or ZrO2."], "members": [{"member": "n = 0 (Hf32O64)", "r²SCAN+rVV10": -1.4, "r²SCAN": -1.27, "PBEsol": -1.34, "LDA": -1.47, "HSE06": -1.3}, {"member": "n = 1 (Hf30LaGdO63)", "r²SCAN+rVV10": -1.52, "r²SCAN": -1.38, "PBEsol": -1.43, "LDA": -1.59, "HSE06": -1.38}, {"member": "n = 2 (Hf28La2Gd2O62)", "note": "In HSE06 the polar cell lies 25% of the way from the pure phase to the tetragonal phase, so its piezoelectric constants can be far from an undistorted one's.", "r²SCAN": -0.76, "PBEsol": -0.74, "LDA": -0.71, "HSE06": -0.66}]}, {"quantity": "the polar phase's d33 with its plane clamped, in pm/V", "methods_and_checks": ["DFT, for one domain at 0 K, from structures that the learned potential PET-MAD proposed. Each functional has its own relaxations. Signs are for an axis along the polarisation, as counted from the fluorite structure. This quantity wasn't checked against measurements in HfO2 or ZrO2."], "members": [{"member": "n = 0 (Hf32O64)", "r²SCAN+rVV10": -3.42, "r²SCAN": -3.1, "PBEsol": -3.42, "LDA": -3.64, "HSE06": -3.11}, {"member": "n = 1 (Hf30LaGdO63)", "r²SCAN+rVV10": -4.06, "r²SCAN": -3.66, "PBEsol": -3.98, "LDA": -4.26, "HSE06": -3.6}, {"member": "n = 2 (Hf28La2Gd2O62)", "note": "In HSE06 the polar cell lies 25% of the way from the pure phase to the tetragonal phase, so its piezoelectric constants can be far from an undistorted one's.", "r²SCAN": -1.82, "PBEsol": -1.75, "LDA": -1.38, "HSE06": -1.48}]}, {"quantity": "the tetragonal phase's mean static permittivity", "methods_and_checks": ["DFT, for one domain at 0 K, from structures that the learned potential PET-MAD proposed. Each functional has its own relaxations. Against measurements, the static permittivity of stress-free cells in r²SCAN+rVV10 had errors of −31 to +145% (8 values) in HfO2 and its alloys and −11 to +27% (6 values) in ZrO2 and its alloys."], "members": [{"member": "n = 0 (Hf32O64)", "r²SCAN+rVV10": 79.6, "r²SCAN": 122.1, "PBEsol": 85.4, "LDA": 56.2, "HSE06": 81.3}, {"member": "n = 1 (Hf30LaGdO63)", "note": "In every method the tetragonal cell has distorted with the cell's own period, and only 27 to 34% of the Hf and Zr that could have eight bonds keep them. That can halve its permittivity.", "r²SCAN+rVV10": 29.1, "r²SCAN": 30.8, "PBEsol": 31.3, "LDA": 28.1, "HSE06": 30.0}, {"member": "n = 2 (Hf28La2Gd2O62)", "note": "In every method the tetragonal cell has distorted with the cell's own period, and only 43% of the Hf and Zr that could have eight bonds keep them. That can halve its permittivity.", "r²SCAN+rVV10": 33.5, "PBEsol": 35.3, "LDA": 31.3, "HSE06": 39.8}], "agreement": {"margin": 0.6, "all methods": {"on_each_member's_sign": {"agree": 3, "disagree": 0}, "on_each_pair's_order": {"agree": 3, "disagree": 0}}, "PBEsol against r²SCAN+rVV10": {"on_each_member's_sign": {"agree": 3, "disagree": 0}, "on_each_pair's_order": {"agree": 3, "disagree": 0}, "mean_difference": 3.27, "mean_absolute_difference_as_percent_of_the_mean_size": 6.9, "mean_absolute_difference_in_changes_between_members_as_percent_of_their_mean_size": 7.9}, "LDA against r²SCAN+rVV10": {"on_each_member's_sign": {"agree": 3, "disagree": 0}, "on_each_pair's_order": {"agree": 3, "disagree": 0}, "mean_difference": -8.87, "mean_absolute_difference_as_percent_of_the_mean_size": 18.7, "mean_absolute_difference_in_changes_between_members_as_percent_of_their_mean_size": 44.4}, "HSE06 against r²SCAN+rVV10": {"on_each_member's_sign": {"agree": 3, "disagree": 0}, "on_each_pair's_order": {"agree": 3, "disagree": 0}, "mean_difference": 2.97, "mean_absolute_difference_as_percent_of_the_mean_size": 6.3, "mean_absolute_difference_in_changes_between_members_as_percent_of_their_mean_size": 10.7}, "r²SCAN against r²SCAN+rVV10": {"on_each_member's_sign": {"agree": 2, "disagree": 0}, "on_each_pair's_order": {"agree": 1, "disagree": 0}, "mean_difference": 22.1, "mean_absolute_difference_as_percent_of_the_mean_size": 40.7, "mean_absolute_difference_in_changes_between_members_as_percent_of_their_mean_size": 80.8}}}, {"quantity": "the monoclinic phase's mean static permittivity", "methods_and_checks": ["DFT, for one domain at 0 K, from structures that the learned potential PET-MAD proposed. Each functional has its own relaxations. Against measurements, the static permittivity of stress-free cells in r²SCAN+rVV10 had errors of −31 to +145% (8 values) in HfO2 and its alloys and −11 to +27% (6 values) in ZrO2 and its alloys."], "members": [{"member": "n = 0 (Hf32O64)", "r²SCAN+rVV10": 17.3, "r²SCAN": 17.6, "PBEsol": 18.2, "LDA": 17.5, "HSE06": 17.0}, {"member": "n = 1 (Hf30LaGdO63)", "r²SCAN+rVV10": 17.8, "r²SCAN": 18.2, "PBEsol": 18.7, "LDA": 17.9, "HSE06": 17.6}, {"member": "n = 2 (Hf28La2Gd2O62)", "r²SCAN+rVV10": 18.5, "r²SCAN": 19.1, "PBEsol": 19.6, "LDA": 18.5, "HSE06": 18.4}], "agreement": {"margin": 0.2, "all methods": {"on_each_member's_sign": {"agree": 3, "disagree": 0}, "on_each_pair's_order": {"agree": 3, "disagree": 0}}, "r²SCAN against r²SCAN+rVV10": {"on_each_member's_sign": {"agree": 3, "disagree": 0}, "on_each_pair's_order": {"agree": 3, "disagree": 0}, "mean_difference": 0.433, "mean_absolute_difference_as_percent_of_the_mean_size": 2.4, "mean_absolute_difference_in_changes_between_members_as_percent_of_their_mean_size": 25.0}, "PBEsol against r²SCAN+rVV10": {"on_each_member's_sign": {"agree": 3, "disagree": 0}, "on_each_pair's_order": {"agree": 3, "disagree": 0}, "mean_difference": 0.967, "mean_absolute_difference_as_percent_of_the_mean_size": 5.4, "mean_absolute_difference_in_changes_between_members_as_percent_of_their_mean_size": 16.7}, "LDA against r²SCAN+rVV10": {"on_each_member's_sign": {"agree": 3, "disagree": 0}, "on_each_pair's_order": {"agree": 3, "disagree": 0}, "mean_difference": 0.1, "mean_absolute_difference_as_percent_of_the_mean_size": 0.6, "mean_absolute_difference_in_changes_between_members_as_percent_of_their_mean_size": 16.7}, "HSE06 against r²SCAN+rVV10": {"on_each_member's_sign": {"agree": 3, "disagree": 0}, "on_each_pair's_order": {"agree": 3, "disagree": 0}, "mean_difference": -0.2, "mean_absolute_difference_as_percent_of_the_mean_size": 1.1, "mean_absolute_difference_in_changes_between_members_as_percent_of_their_mean_size": 16.7}}}]}